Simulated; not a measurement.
{"material": "amorphous SiO₂/largely crystalline HfO₂ with an oxide layer of 50% P and 50% W", "family": "dipole layers between amorphous silica and largely crystalline hafnia", "design": {"dopant": "W", "codopant": "P", "share": 50}, "added_cations_1e14_per_cm2": {"P": 3.63, "W": 3.63}, "method": "Learned potentials made this structure. NEP89 quenched the two films, and PET-MAD relaxed them, and then, with every mass set to 25 u, melted the middle of the stack at 5000 K, held it at 3200 K for 4.5 ps, cooled it to 1400 K in 9 ps and then to 100 K, and relaxed it. r²SCAN at 500 eV (PAW, Γ point, dipole correction) then relaxed it for up to 12 steps, towards 0.12 eV/Å. Atoms tagged 0 stayed where the potentials put them, and those tagged 2 moved as one body. The undoped stacks' and crystalline oxides' values were calculated beforehand in the DFT code, with the same PAW files. A threshold shift is the vacuum step of a blank, which is the same stack with a layer of HfO₂, less this stack's. In trials with P alone, no chain of bonds joined the silica to the hafnia in 3 of 16 cells. The shift of such a cell is that of two separate faces with the oxide between them, and not of a bonded gate stack.", "check_against_measurements": "This method missed its check: for six elements, differences between mean shifts were 0.32 V off, where 0.25 was allowed and predicting no change gives 0.44. That supports a large change's direction, and not its size. The other quantities are unchecked. No measured shift was compared for P. No measured shift was compared for W.", "limits": "There is no silicon channel, gate metal or fixed charge, and the layer was put at the interface by hand. The potentials have no explicit long-range electrostatics. PET-MAD's energies favour large dipoles more than r²SCAN's do, so it probably exaggerates differences between layers. The slab's free faces can set its gap. The melt's height is fixed by an assumed volume for each oxide, which the added thickness mostly repeats.", "note": "This is one small glass. Its step scatters from glass to glass by 0.6 to 1.2 V, depending on the layer, so only the mean of many is a prediction. A state's shares are as the DFT code divides it among the atoms, and another division would give other shares.", "zero_of_the_shifts": "The blank only adds HfO₂ to HfO₂, which should shift nothing, yet its vacuum step lies 0.26 ± 0.05 V from that of the stack with no layer, for an unknown cause. So the zero of these shifts is unsure by about that much, and those from the blank were mostly more negative than the measured ones.", "threshold_shift_of_all_cells_V": {"mean": -0.335, "standard_error": 0.097, "cells": 124, "mean_from_the_stack_with_no_layer": -0.058}, "r2SCAN": {"vacuum_step_hafnia_less_silica_eV": 0.319, "slab_gap_eV": 2.49, "highest_filled_state_shares": {"O": 0.96, "Si": 0.0, "Hf": 0.04, "W": 0.0, "P": 0.0}, "lowest_empty_state_shares": {"O": 0.41, "Si": 0.02, "Hf": 0.0, "W": 0.57, "P": 0.0}, "threshold_shift_V": -2.225, "largest_force_left_eV_per_angstrom": 0.065, "dopants": {"P": {"effective_coordination_number": 3.84, "oxygen_bond_angstrom": 1.531, "share_of_its_oxygens_on_Si": 0.21, "share_of_its_oxygens_on_Hf": 0.43}, "W": {"effective_coordination_number": 4.26, "oxygen_bond_angstrom": 1.819, "share_of_its_oxygens_on_Si": 0.28, "share_of_its_oxygens_on_Hf": 0.39}}, "Si_O_Si_bridges": 44, "oxygens_on_one_Si": 8, "O_O_bonds": 0}, "structure_from_the_learned_potentials": {"cell_angstrom": [10.5, 10.5, 31.0], "elements": "O O O O O Si O Si O O O O Si O Si O Si O Si O O O O Si O Si Si Si O Si O O O Si O Si Si O Si Si O O Si O O Si O Si O O O O O O O Si Si O O O O Si O O O O O O Si O O Si O Hf O O O O Hf Hf O O Hf O O Hf O O Hf O Hf O O O O O Hf O Hf O O O O O O O Hf O O O Hf Hf Hf O O Hf O Hf Hf O O O Hf Hf Hf O O O O O O Hf Hf Hf O O Hf O O O O O O Hf O W O O O W O P O P O O O O O O W O O O O O O O P O O W O P", "tags": "000101110101011001100000000101101110000000101101110011000101111110111101122221211211221121212222121122221221211221121212221111222112111211111212111111111111111111111111111111", "positions_angstrom": [[1.98, 3.914, 8.134], [7.871, 2.614, 8.252], [5.545, 5.747, 6.756], [5.159, 8.153, 10.59], [4.013, 0.08, 6.176], [2.214, 1.884, 12.129], [5.909, 4.768, 10.624], [2.055, 4.65, 11.44], [9.98, 6.447, 5.374], [9.04, 2.873, 13.386], [4.756, 4.007, 8.523], [9.431, 8.822, 10.985], [0.583, 4.335, 8.863], [7.18, 9.669, 9.934], [4.218, 9.109, 11.507], [0.914, 9.46, 9.113], [7.845, 2.907, 6.637], [5.092, 10.426, 11.874], [2.076, 10.477, 9.706], [8.814, 4.104, 6.115], [8.344, 1.584, 5.801], [6.611, 7.559, 8.433], [1.002, 4.284, 5.72], [5.262, 9.753, 6.792], [1.362, 9.98, 6.599], [8.335, 0.04, 6.324], [10.143, 5.045, 6.214], [9.266, 2.291, 14.876], [5.351, 8.254, 6.168], [6.383, 5.567, 11.915], [1.527, 3.342, 12.289], [2.798, 0.661, 8.427], [8.464, 7.929, 13.783], [8.369, 10.131, 10.922], [10.277, 9.856, 13.77], [9.176, 7.733, 6.012], [5.084, 4.227, 6.954], [10.095, 8.07, 7.309], [2.203, 3.553, 6.546], [0.196, 9.522, 7.664], [6.27, 3.27, 6.386], [4.989, 9.603, 8.379], [5.185, 1.537, 11.863], [9.394, 0.018, 7.579], [9.03, 0.912, 10.202], [4.798, 3.746, 10.063], [2.123, 1.965, 6.241], [3.702, 6.694, 13.13], [10.181, 6.304, 12.315], [5.194, 2.198, 10.371], [6.756, 10.362, 6.663], [8.835, 9.25, 5.395], [3.672, 8.275, 12.773], [6.397, 9.496, 14.713], [10.26, 2.956, 9.036], [2.582, 0.539, 6.828], [6.294, 7.138, 6.885], [2.956, 9.497, 10.608], [7.734, 7.048, 6.204], [5.159, 6.155, 12.727], [8.275, 3.226, 10.86], [7.778, 3.142, 12.406], [7.248, 4.601, 12.868], [2.512, 5.888, 12.382], [1.758, 1.234, 10.712], [10.331, 5.324, 7.817], [3.382, 4.119, 10.699], [0.964, 5.018, 10.288], [8.83, 2.405, 9.564], [3.784, 2.042, 12.504], [3.7, 4.014, 6.137], [6.0, 8.747, 9.339], [7.127, 9.024, 17.764], [1.722, 7.309, 24.098], [5.219, 0.626, 25.626], [10.471, 0.94, 23.8], [5.218, 3.433, 25.564], [5.012, 4.822, 21.695], [8.722, 2.059, 24.093], [8.575, 1.096, 20.231], [9.76, 10.318, 19.039], [1.719, 0.626, 25.621], [3.208, 3.776, 21.44], [8.848, 4.739, 21.558], [5.223, 8.686, 25.572], [5.223, 7.31, 24.103], [10.471, 2.264, 19.959], [6.922, 10.374, 20.05], [3.472, 9.975, 25.198], [5.188, 10.004, 21.842], [10.473, 9.977, 25.196], [6.97, 7.711, 19.894], [3.471, 0.941, 23.806], [8.722, 5.874, 25.624], [5.217, 5.873, 25.626], [6.976, 8.718, 23.621], [5.313, 0.98, 20.51], [10.471, 6.193, 23.804], [1.634, 0.968, 19.412], [5.515, 7.445, 22.009], [1.72, 5.873, 25.619], [3.471, 6.193, 23.804], [1.718, 3.434, 25.559], [6.971, 6.194, 23.811], [3.758, 7.892, 20.095], [3.465, 3.463, 23.609], [10.469, 4.722, 25.188], [8.848, 10.015, 21.605], [10.471, 8.714, 23.618], [6.86, 5.239, 20.04], [0.044, 3.549, 21.558], [3.467, 4.723, 25.19], [5.22, 2.059, 24.097], [8.712, 2.238, 21.958], [1.222, 4.188, 17.722], [6.973, 9.976, 25.202], [0.714, 1.771, 17.683], [1.72, 2.058, 24.09], [8.68, 6.098, 20.083], [1.725, 8.684, 25.567], [8.72, 3.435, 25.562], [10.466, 3.464, 23.605], [9.308, 8.788, 17.953], [5.102, 6.406, 20.309], [6.995, 8.945, 21.578], [1.757, 2.306, 21.99], [6.969, 3.467, 23.611], [6.972, 0.944, 23.812], [8.723, 8.686, 25.575], [3.741, 5.018, 19.569], [3.514, 0.334, 20.048], [6.97, 4.724, 25.195], [6.856, 3.806, 21.506], [3.215, 9.129, 21.422], [8.671, 7.43, 21.895], [8.726, 0.627, 25.623], [10.418, 8.673, 21.43], [1.54, 4.82, 21.372], [5.07, 2.328, 21.95], [9.401, 3.338, 16.101], [2.753, 2.778, 19.537], [3.48, 8.717, 23.616], [1.679, 7.79, 22.014], [8.723, 7.312, 24.104], [1.781, 0.755, 13.236], [2.959, 4.159, 18.093], [0.59, 8.603, 17.029], [1.786, 10.106, 15.36], [8.15, 6.856, 17.986], [9.94, 3.057, 17.915], [7.958, 10.263, 12.473], [6.821, 7.641, 18.28], [7.458, 6.711, 11.412], [1.888, 9.287, 16.741], [2.357, 10.208, 17.808], [0.237, 1.535, 14.95], [2.943, 8.191, 16.393], [9.541, 4.551, 18.952], [1.256, 6.451, 15.448], [6.519, 2.109, 12.586], [8.034, 9.831, 14.464], [8.551, 2.022, 18.24], [8.845, 9.332, 15.968], [5.529, 6.917, 18.114], [3.195, 5.813, 17.04], [9.978, 7.692, 19.646], [1.319, 10.044, 20.85], [8.12, 1.158, 14.974], [2.629, 6.65, 15.893], [3.687, 6.518, 14.742], [6.844, 2.384, 20.12], [8.961, 7.464, 12.152], [3.864, 3.129, 17.074], [0.816, 0.258, 14.314]]}, "structure_after_r2SCAN": {"cell_angstrom": [10.5, 10.5, 31.0], "elements": "O O O O O Si O Si O O O O Si O Si O Si O Si O O O O Si O Si Si Si O Si O O O Si O Si Si O Si Si O O Si O O Si O Si O O O O O O O Si Si O O O O Si O O O O O O Si O O Si O Hf O O O O Hf Hf O O Hf O O Hf O O Hf O Hf O O O O O Hf O Hf O O O O O O O Hf O O O Hf Hf Hf O O Hf O Hf Hf O O O Hf Hf Hf O O O O O O Hf Hf Hf O O Hf O O O O O O Hf O W O O O W O P O P O O O O O O W O O O O O O O P O O W O P", "tags": "000101110101011001100000000101101110000000101101110011000101111110111101122221211211221121212222121122221221211221121212221111222112111211111212111111111111111111111111111111", "positions_angstrom": [[1.98, 3.914, 8.134], [7.871, 2.614, 8.252], [5.545, 5.747, 6.756], [5.18, 8.164, 10.598], [4.013, 0.08, 6.176], [2.124, 1.853, 12.204], [5.778, 4.809, 10.677], [1.989, 4.633, 11.454], [9.98, 6.447, 5.374], [8.918, 2.856, 13.373], [4.756, 4.007, 8.523], [9.392, 8.806, 10.909], [0.583, 4.335, 8.863], [7.187, 9.709, 9.808], [4.197, 9.096, 11.497], [0.914, 9.46, 9.113], [7.845, 2.907, 6.637], [5.026, 10.438, 11.848], [2.075, 10.467, 9.713], [8.814, 4.104, 6.115], [8.344, 1.584, 5.801], [6.611, 7.559, 8.433], [1.002, 4.284, 5.72], [5.262, 9.753, 6.792], [1.362, 9.98, 6.599], [8.335, 0.04, 6.324], [10.143, 5.045, 6.214], [8.974, 2.27, 14.88], [5.351, 8.254, 6.168], [6.27, 5.603, 11.968], [1.45, 3.326, 12.288], [2.798, 0.661, 8.427], [8.435, 7.907, 13.747], [8.341, 10.114, 10.856], [10.001, 10.023, 13.678], [9.176, 7.733, 6.012], [5.084, 4.227, 6.954], [10.095, 8.07, 7.309], [2.203, 3.553, 6.546], [0.196, 9.522, 7.664], [6.27, 3.27, 6.386], [4.989, 9.603, 8.379], [5.096, 1.545, 11.862], [9.394, 0.018, 7.579], [9.02, 0.929, 10.21], [4.72, 3.758, 10.07], [2.123, 1.965, 6.241], [3.592, 6.711, 13.182], [10.048, 6.256, 12.206], [5.097, 2.207, 10.371], [6.756, 10.362, 6.663], [8.835, 9.25, 5.395], [3.607, 8.269, 12.74], [6.154, 9.402, 14.461], [10.26, 2.956, 9.036], [2.582, 0.539, 6.828], [6.294, 7.138, 6.885], [2.966, 9.446, 10.544], [7.734, 7.048, 6.204], [5.068, 6.148, 12.85], [8.22, 3.253, 10.834], [7.693, 3.169, 12.376], [7.181, 4.626, 12.854], [2.455, 5.868, 12.385], [1.731, 1.162, 10.778], [10.331, 5.324, 7.817], [3.289, 4.094, 10.676], [0.923, 5.024, 10.284], [8.822, 2.418, 9.572], [3.7, 2.013, 12.54], [3.7, 4.014, 6.137], [5.997, 8.75, 9.332], [6.514, 8.77, 17.57], [0.849, 7.141, 23.992], [4.346, 0.458, 25.52], [9.598, 0.771, 23.694], [4.345, 3.265, 25.458], [4.15, 4.685, 21.546], [7.849, 1.891, 23.988], [7.702, 0.918, 20.115], [8.884, 10.117, 18.931], [0.846, 0.458, 25.515], [2.346, 3.645, 21.362], [7.949, 4.613, 21.596], [4.35, 8.518, 25.466], [4.35, 7.142, 23.997], [9.621, 2.039, 19.911], [6.057, 10.196, 19.921], [2.599, 9.806, 25.092], [4.378, 9.864, 21.792], [9.6, 9.808, 25.09], [6.194, 7.558, 19.764], [2.598, 0.772, 23.7], [7.849, 5.705, 25.518], [4.344, 5.704, 25.52], [6.102, 8.55, 23.515], [4.482, 0.823, 20.455], [9.598, 6.024, 23.698], [0.865, 0.873, 19.473], [4.648, 7.299, 21.872], [0.847, 5.704, 25.513], [2.598, 6.025, 23.698], [0.845, 3.265, 25.453], [6.098, 6.026, 23.705], [2.949, 7.782, 19.944], [2.592, 3.294, 23.503], [9.596, 4.554, 25.082], [7.988, 9.864, 21.491], [9.598, 8.545, 23.512], [6.053, 5.079, 19.952], [-0.856, 3.431, 21.44], [2.594, 4.555, 25.084], [4.347, 1.89, 23.991], [7.838, 2.083, 21.83], [0.453, 4.058, 17.588], [6.1, 9.808, 25.096], [-0.066, 1.592, 17.705], [0.847, 1.89, 23.984], [7.86, 5.95, 20.095], [0.852, 8.516, 25.461], [7.847, 3.266, 25.456], [9.593, 3.296, 23.499], [8.676, 8.548, 17.887], [4.289, 6.277, 20.16], [6.147, 8.792, 21.47], [0.897, 2.128, 21.826], [6.096, 3.299, 23.505], [6.098, 0.776, 23.706], [7.85, 8.517, 25.47], [2.878, 4.972, 19.423], [2.672, 0.199, 20.105], [6.096, 4.555, 25.089], [5.992, 3.64, 21.414], [2.396, 8.935, 21.346], [7.813, 7.286, 21.805], [7.853, 0.459, 25.517], [9.591, 8.529, 21.362], [0.685, 4.668, 21.325], [4.238, 2.196, 21.863], [8.839, 3.275, 16.114], [1.988, 2.68, 19.431], [2.607, 8.548, 23.51], [0.84, 7.618, 21.91], [7.85, 7.144, 23.998], [1.634, 0.814, 13.376], [2.188, 4.05, 17.968], [0.073, 8.434, 17.086], [1.331, 10.002, 15.415], [7.449, 6.596, 17.94], [9.221, 2.904, 17.98], [7.794, 10.168, 12.354], [6.137, 7.429, 18.151], [7.323, 6.758, 11.436], [1.341, 9.181, 16.815], [1.714, 10.155, 17.865], [-0.016, 1.593, 15.018], [2.463, 8.136, 16.492], [8.919, 4.334, 19.179], [0.918, 6.673, 15.034], [6.435, 2.138, 12.547], [7.8, 9.789, 14.361], [7.744, 1.965, 18.129], [8.461, 9.265, 15.915], [4.826, 6.747, 17.952], [2.457, 5.674, 16.855], [9.225, 7.49, 19.611], [0.482, 9.874, 20.789], [7.855, 1.101, 14.847], [2.186, 6.689, 15.761], [3.433, 6.612, 14.79], [5.993, 2.223, 20.011], [8.881, 7.471, 12.101], [3.129, 3.019, 16.978], [0.548, 0.323, 14.356]]}, "run_times": ["melt and quench of 2 cells with the learned potential PET-MAD, 64 runs (174 atoms): 2,220 to 6,675 s each on 4 vCPUs (AMD EPYC, Intel Xeon).", "r²SCAN relaxation, 128 runs (174 atoms): 137 to 687 s each on 16 vCPUs (AMD EPYC, Intel Xeon).", "HSE06 single point, 4 runs (174 atoms): 412 to 804 s each on 16 vCPUs (AMD EPYC, Intel Xeon)."]}